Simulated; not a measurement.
{"formula": "CaSiO3", "space_group": "C2/c", "property": "point defect", "of": {"defect": "Ca vacancy", "site": ["Ca", "4c", 0.25, 0.25, 0]}, "method": {"name": "r²SCAN supercell at one k-point, searched from several starting structures in PBEsol, corrected for its size, and set against HSE06's band edges", "program": "VASP 6.6.1, with our DFT code for the band edges and the permittivity, and pydefect 0.10.1 for the correction", "known_error": "This sort of defect wasn't checked systematically, but donors' levels deeper than 0.1 eV were 0.4 eV from measured ones on average, and anion vacancies' 0.6 eV, and localised holes were up to 0.8 eV too deep; formation energies were 0.5 eV off for Schottky and Frenkel pairs, nearly all in halides, and a like calculation of neutral oxygen vacancies was 0.8 eV off."}, "notes": ["The remaining notes are on the crystal's structure and ground state.", "A real form can lie above another if it is made at high pressure or temperature. DFT can also misrank two forms, as r²SCAN puts rutile above anatase, and hcp Co above bcc.", "The gap in r²SCAN is typically 20 to 30% too narrow, by our tests."], "caution": "Some of these results are doubtful; see the notes after them.", "structure": {"cell": {"a": 11.806, "b": 6.846, "c": 10.513, "beta": 111.26}, "sites": [["Ca", "4c", 0.25, 0.25, 0], ["Ca", "8f", 0.0869, 0.2407, 0.499], ["Si", "4e", 0, 0.8407, 0.25], ["Si", "8f", 0.1281, 0.4528, 0.2447], ["O", "4e", 0, 0.3581, 0.25], ["O", "8f", 0.0499, 0.0558, 0.8948], ["O", "8f", 0.1116, 0.3061, 0.7477], ["O", "8f", 0.1277, 0.4043, 0.096], ["O", "8f", 0.2293, 0.3989, 0.3876]], "relaxed_in": "r²SCAN", "starting_structure": "a measured one from the Crystallography Open Database"}, "values": {"host_band_gap_eV": 6.54, "stable_charges": [0, -1, -2], "further_charges_may_be_stable": true, "transition_levels": [{"charges": "0/-1", "above_valence_band_eV": null, "below_conduction_band_eV": null}, {"charges": "-1/-2", "above_valence_band_eV": 2.33, "below_conduction_band_eV": 4.21, "kind": "hole localised at the defect"}], "formation_energy_with_fermi_level_at_valence_band_top_eV": {"+2": 5.88, "0": null, "-1": 5.86, "-2": 8.19}, "formation_energy_with_fermi_level_in_mid_gap_eV": 1.65, "growth_for_these_energies": {"favours_the_defect": "most", "chemical_potentials_from_elements_at_0_K_eV": {"Ca": -6.13}, "in_equilibrium_with": ["O₂ gas at 1000 K and 1 bar", "solid SiO₂ from the Materials Project"]}, "opposite_growth": {"chemical_potentials_from_elements_at_0_K_eV": {"Ca": -2.46}, "in_equilibrium_with": ["elemental Si", "solid Ca₃Si₂O₇ from the Materials Project"], "adds_to_formation_energy_eV": 3.67}, "unpaired_electrons": {"-1": 1, "-2": 0}, "capture_of_a_carrier": {"charge_before": -1, "captures": "electron", "zero_phonon_line_eV": 4.21, "relaxation_energy_eV": 1.67, "mean_phonon_energy_meV": 70, "huang_rhys_factor": 23.9, "classical_barrier_to_nonradiative_capture_eV": 0.97, "emission_peak_if_radiative_eV": 2.55, "emission_width_at_300_K_eV": 0.86}}, "ground_state": {"method": "r²SCAN", "program": "our DFT code", "energy_above_hull_meV_per_atom": 17, "magnetic_order": "none"}, "notes_on_the_results": {"notes": ["Charges from +2 to −2 were calculated, in a supercell of 90 atoms whose images lie 10.5 Å apart. There, at one mean-value k-point, away from Γ, VASP relaxed 45 defect structures with PBEsol, and then, with r²SCAN, the best at each charge that the defect held. A relaxation stops, often at its first step in the second functional, once it is predicted to gain under 4 meV more in the first or 8 meV in the second, and that gain is counted. One that runs out of steps may have up to 50 meV left. The size correction (after Kumagai and Oba) uses a static permittivity of 7.6 to 10.4 by axis. Of two sites it is on the one that is lowest at a charge of −2, by 0.06 eV in PBEsol. Its other charges were started only there, and on another site its levels may differ.", "Aligned by the mean electrostatic potential, HSE06's valence-band top lies 0.79 eV below r²SCAN's, and its conduction-band bottom 0.30 eV above r²SCAN's, whose gap is 5.45 eV with the supercell's settings. Unless it is said below, a deep level stays put while those edges move, so its depth changes by that edge's shift.", "The level (0/−1) isn't given: a further hole may well be held like the one before it, but this method can't show how deeply. At the level (−1/−2) the hole is localised on a single O (one with 2 Ca and 1 Si neighbours). Its energy is taken from the orbital that it empties, in the distorted cell with that orbital filled, since r²SCAN would spread it out, and moves with the valence-band top from r²SCAN to HSE06. It isn't known whether the defect can turn positive.", "At a charge of −2, its 8 nearest O (at first 2.30 to 2.65 Å away) move by up to 0.3 Å outwards. At a charge of −1 the defect has the localised hole. 84% of its orbital is on one O, with 9% on another O nearby. The first O's bond to Si, of 1.57 Å, lengthens by 0.06 Å, and its 2 bonds to Ca, of 2.22 to 2.45 Å, lengthen by between 0.13 and 0.90 Å. The O moves 0.67 Å relative to those neighbours.", "At a charge of +2 it or the atoms near it can rearrange, but the best such structure that was found misses being stable by 0.27 eV where it comes nearest: one O atom nearby moves 2.3 Å, into the empty site, and then has 2 O at 1.47 Å.", "At a charge of −1 the defect can capture an electron from the conduction-band bottom, which frees 4.21 eV. The atoms then move, by 5.0 amu^½ Å in mass-weighted distance, and give 1.67 eV to phonons, so the emission peaks at 2.55 eV. Of that relaxation, 0.44 eV is the correction for the cell's size, mostly for the ions' polarisation beyond it. The motion and its forces are only those within the cell. By the forces that set off that motion, the phonons' mean energy is 70 meV, and so the Huang–Rhys factor is 24. That makes the band 0.80 eV wide at half its height in the cold, and 0.86 eV at 300 K. The two states' parabolas cross 0.97 eV up, which is the classical barrier to capture without light. Any error in HSE06's gap passes into these energies. Stiff modes rule the phonons' mean energy, so the Huang–Rhys factor is a lower bound. In our tests in GaN, this method's emission peaks were 0.15 to 0.9 eV too low.", "At a charge of +2 at least one starting structure didn't settle, or rearranged the whole cell, and is left out. At a charge of 0 or above, the vacancy's holes can bond the anions around it in many ways. So further starting structures brought those anions together, or moved one towards the empty site. The most promising new structures, if any, were also relaxed in r²SCAN, and count where it finds them clearly lower. A still lower one isn't ruled out.", "These further numbers aren't settled. A state at a charge of +1 isn't counted, since this method can't put a further, loosely held hole on the same footing as the trapped first one. If it is counted, then by r²SCAN's own states, at +2, +1, 0, −1 and −2, without the trapped one, (+1/0) lies 0.11 eV above the valence-band top, and (0/−1) lies 0.71 eV above the valence-band top. A carrier in a wide orbital is counted from its band edge there, and moves with it from r²SCAN to HSE06. The energy of so spread a hole depends on the cell. At its one k-point, the perfect crystal's highest filled level lies 0.01 eV below the valence-band top.", "By this method a hole also traps itself in the perfect crystal, by 1.05 eV, so no more than the rest of its depth binds it to the defect.", "These numbers aren't settled, and are only for information. With the Fermi level at the valence-band top, the formation energy came out at 5.61 eV or less at a charge of 0. A bound isn't a run's energy, but that of the next charge with a weakly bound carrier added.", "O₂ is taken as no richer than at 1000 K and 1 bar, and all else is at 0 K. With the Fermi level less than 2.45 eV below the conduction-band bottom its energy is below zero, so it would form until it had pushed the Fermi level back.", "Only the nearest neighbours are listed, so longer bonds may be left out. HSE06 often makes so wide a gap too narrow, by a few tenths of an eV or, in the widest, by over 2 eV, so levels may lie further from one edge or both than is given, and one just inside the true gap may be missed. The edges' error also passes into the formation energies of charged states, and of those with a shallow or localised carrier.", "The remaining notes are on the crystal's structure and ground state.", "The crystal lies 17 meV per atom above another structure of this formula, a measured one (COD 9005777) in space group P-1."]}, "run_times": {"this_property": ["Our DFT code, r²SCAN single point (30 atoms, 24 k-points): 11 s on 4 vCPUs (AMD EPYC).", "Our DFT code, HSE06 single point with band energies (30 atoms, 15 k-points, bands at 1 k-point): 64 s on 16 vCPUs (AMD EPYC).", "Our DFT code, r²SCAN single point with band energies (30 atoms, 63 k-points, bands at 4 k-points): 11 s on 16 vCPUs (AMD EPYC).", "Our DFT code, r²SCAN DFPT Γ-point phonons, permittivity and Born charges with their ground state (30 atoms, 24 k-points, further k-points of its own for the field's response): 6 s on one H100 GPU.", "pydefect, finite-size charge corrections, 46 runs: 2 to 8 s each on 4 vCPUs, summing to 2.2 min.", "Its runs, timed or not, include those on the perfect crystal, and any on an element, but not those behind its hull of competing phases."]}}